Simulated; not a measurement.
{"formula": "FeTe2", "space_group": "Pa-3", "property": "magnetic moments under pressure", "method": {"name": "r²SCAN, from cells of slightly less and more volume with the shape and atoms relaxed, at 0 K", "program": "dft", "known_error": "In our tests of r²SCAN on three strongly magnetic metals, the net moment's fall with pressure was within 12% of the measured one in two of them, but three times too small in YFe₂, and in 29 crystals whose d ln m/d ln V was 1 or more, another meta-GGA found no magnetic order in half, and typically differed by a factor of two in the rest."}, "notes": ["The values leave out spin–orbit coupling.", "The remaining notes are on the crystal's structure and ground state.", "r²SCAN can give a metal moments that are too large, or that the real one lacks, and can choose the wrong order."], "caution": "The crystal's structure or ground state is in some doubt; see the notes after the results.", "structure": {"cell": {"a": 6.667}, "sites": [["Fe", "4a", 0, 0, 0], ["Te", "8c", 0.3775, 0.3775, 0.3775]], "relaxed_in": "r²SCAN", "starting_structure": "a calculated one from the Materials Project"}, "values": {"log_moment_slope_with_log_volume": 0.77, "hydrostatic_bulk_modulus_GPa": 34.9}, "ground_state": {"method": "r²SCAN", "program": "dft", "energy_above_hull_meV_per_atom": 47, "magnetic_order": "antiferromagnetic"}, "notes_on_the_results": {"notes": ["With 2% less and more volume (steps of 0.02 in ln V), and the shape and atoms relaxed, in the same magnetic order, the pressure changes by +0.71 and −0.69 GPa, which is a bulk modulus of 34.9 GPa.", "The integral of the spin density's size, which is 1.16 μB per atom, changes by −1.66% when squeezed and by +1.41% when stretched, so d ln m/d ln V is 0.77.", "The remaining notes are on the crystal's structure and ground state.", "Another structure of this formula, one from the Materials Project in space group Pnnm, lies 23 meV per atom below the crystal.", "In its magnetic order, a distortion strains the crystal by up to 0.4% and shifts atoms by up to 0.03 Å, which is averaged out in the structure that is given."]}, "run_times": {"this_property": ["r²SCAN relaxation in a fixed cell, 8 runs (12 atoms, 288 k-points, spin-polarised): from 51 s (1 step) to 96 s (3 steps) on 16 vCPUs (AMD EPYC), summing to 10 min."]}}